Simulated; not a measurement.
{"formula": "K", "space_group": "Im-3m", "property": "relaxed structure and ground state", "method": {"name": "B3LYP", "program": "dft", "in_general": "The crystal is relaxed with density functional theory in a plane-wave PAW code, using B3LYP, a hybrid functional that was fitted to molecules, with a fifth of exact exchange, with spin. DFT starts from a learned potential's guess (PET-MAD or PET-OMat) where that lies near the starting structure, and from the starting structure too where the guess goes far. A few collinear magnetic orders are tried wherever a moment survives, and the relaxation keeps the starting symmetry unless such an order lowers it. All this is at 0 K, for perfectly ordered crystals, without zero-point energy, spin–orbit coupling, a Hubbard U or long-range dispersion forces. Here r²SCAN relaxes each crystal first and searches its magnetic orders. B3LYP then relaxes it again on a coarser k-mesh, and its energy is corrected to the usual mesh by the change that r²SCAN shows between the two. In HSE06, where we tested it, that leaves an error of about 2 meV per atom in an insulator, and up to 20 in a metal. Where both functionals give a crystal no moments and a gap of over 0.15 eV, and r²SCAN shows that the coarser mesh displaces its structure, that is corrected in the same way."}, "notes": ["B3LYP began from r²SCAN's result, and ran on a coarser k-mesh. Its energy is corrected to the usual mesh by the change that r²SCAN shows between the two, which in a metal leaves it uncertain by 5 to 20 meV per atom."], "structure": {"cell": {"a": 5.321}, "sites": [["K", "2a", 0, 0, 0]], "relaxed_in": "B3LYP", "starting_structure": "a measured one from the Crystallography Open Database", "before_relaxation": {"space_group": "Im-3m", "cell": {"a": 5.247}, "sites": [["K", "2a", 0, 0, 0]]}}, "values": {"volume_Å3_per_atom": 75.34, "density_g_per_cm3": 0.86, "formation_energy_eV_per_atom": 0.0, "band_gap_eV": 0.0, "magnetic_order": "none"}, "measured": ["Measured at 78 K: a = 5.247 Å (Barrett, Acta Crystallographica, 1956; COD 9011007). The relaxed volume is 4.3% larger."], "notes_on_the_results": {"notes": ["Relaxed K: space group Im-3m, 1 atom in the primitive cell, 75.34 Å³ per atom, 0.86 g/cm³", "Neighbours: K has 8 K at 4.61 Å [cube].", "Formation energy: 0.000 eV per atom, from bcc K (space group Im-3m).", "Magnetism: no moments.", "r²SCAN had relaxed the crystal to 76.39 Å³ per atom.", "Band gap (B3LYP): none, so it is a metal."]}, "run_times": {"this_calculation": ["r²SCAN single point, 3 runs (1 atom): from 2 s (9×9×9 k-mesh) to 3 s (15×15×15 k-mesh) on 4 vCPUs (AMD EPYC), summing to 8 s.", "r²SCAN relaxation, 3 runs (1 atom): from 4 s (14×14×14 k-mesh, 2 steps) to 5 s (11×11×11 k-mesh, spin-polarised, 5 steps) on 4 vCPUs (AMD EPYC), summing to 14 s.", "B3LYP relaxation (1 atom, 9×9×9 k-mesh, 4 steps): 30 s on 16 vCPUs (AMD EPYC).", "Together these used 9.5 vCPU-minutes."]}}